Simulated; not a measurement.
{"formula": "ZrCrB", "space_group": "P4/nmm", "property": "magnetocrystalline anisotropy and orbital moments", "method": {"name": "r²SCAN with spin–orbit coupling, in the projected form, by second variation, summed by tetrahedra", "program": "dft", "known_error": "On 20 ferromagnetic metals in our tests, given their measured structures and orders, it had the measured easy direction for 16 and the anisotropy constant within a factor of two for 10, but another order can reverse its sign. r²SCAN has no unique form for spins that can tilt. On 60 random magnets with small cells, in the DFT code but with smearing, older PAW data and coarser k-meshes, the spin–orbit part in its multicollinear form, which we trust less, differed from the projected form's by a median of 21%, and had the other sign for 6. In the projected form, second variation came within 10% of self-consistent runs for 56 of the 58 of those that had both."}, "notes": ["In the calculated order, spins are opposed in all of the Cr–Cr pairs at 2.38 Å and in none at 3.37 Å. The real crystal's pattern can be another.", "The anisotropy is for 0 K, and includes the dipolar energy. We haven't tested the orbital moments against measurements.", "The remaining notes are on the crystal's structure and ground state.", "r²SCAN puts the magnetic metals Cr, Fe and Co too low in energy beside many of their compounds, so one that has been made can seem unstable, most of all where that element is among its competing phases."], "caution": "The crystal's structure or ground state is in some doubt; see the notes after the results.", "structure": {"origin_choice": 2, "cell": {"a": 3.372, "c": 6.779}, "sites": [["Zr", "2c", 0.25, 0.25, 0.3521], ["Cr", "2a", 0.75, 0.25, 0], ["B", "2c", 0.25, 0.25, 0.7784]], "relaxed_in": "r²SCAN", "starting_structure": "a calculated one from the Alexandria database"}, "values": {"anisotropy_constant_MJ_per_m3": 0.032, "anisotropy_energy_meV_per_magnetic_atom": 0.0078, "easy_axis": "c", "direction_is_clear_of_the_k_point_error": false, "orbital_moments_μB": {"spins along c": {"Cr": -0.005}, "spins along a": {"Cr": -0.005}}}, "ground_state": {"method": "r²SCAN", "program": "dft", "energy_above_hull_meV_per_atom": 136, "magnetic_order": "antiferromagnetic", "kind_of_order_is_decided_in_this_method": false}, "notes_on_the_results": {"notes": ["Spin–orbit coupling is added to the collinear state by second variation. In r²SCAN the spin moments within atomic spheres are Cr ±0.44 μB.", "The easy axis comes out as c. Spins at right angles to it, along a, cost 0.0078 meV per magnetic atom more, so K = 0.032 MJ/m³, to within about 0.052 from the k-points and how they are summed. K is too near its error, so which direction is easier isn't settled.", "In meV per magnetic atom, the energy along a less that along c is made of +0.0060 from spin–orbit coupling in second variation with smearing, +0.0001 from removing the smearing and +0.0017 from the dipolar fields between the atoms (without a sample's shape). Half the change in each element's spin–orbit energy is Zr +0.0035, Cr +0.0025, B +0.0000. That splits what two elements cause together equally between them, and would add up to the first part if second order were exact.", "Orbital moments are means over a site's atoms, projected on orthogonalised (Löwdin) atomic orbitals, in second variation, and positive where parallel to the atom's spin.", "The dipolar part is summed over the spin density of the run without spin–orbit coupling. It leaves out each atom's field on itself, taking an atom to be all the points that lie nearest to it. With touching spheres as the atoms, it would be +0.0019 meV per magnetic atom, in place of +0.0017.", "In its projected form, r²SCAN sees the spin density only along the direction that is being tested, so a tilt of the spins away from that direction has no exchange field.", "The moments in this calculation differ from the ground state's by up to 0.19 μB, so it may be in another electronic state, with another anisotropy.", "The finest k-mesh has 3,888 points. The directions' energies are summed on it by tetrahedra, which have no smearing but converge more slowly with the k-mesh. The density, the spin and orbital moments and the elements' shares have a Gaussian smearing of 0.1 eV. The PAW data and the cutoff, of 528 eV, are the defaults of the DFT code.", "The remaining notes are on the crystal's structure and ground state.", "The magnetic order is undecided, since the lowest states are too close to rank with confidence. DFT often gives a metal weak moments that the real one lacks, so this one's may not be real."]}, "run_times": {"this_property": ["r²SCAN single point (6 atoms, 486 k-points, spin-polarised): 14 s on 4 vCPUs (Intel Xeon).", "NumPy and SciPy, dipolar sum over the spin density: 2 s on 4 vCPUs (Intel Xeon).", "r²SCAN single point with force-theorem magnetic anisotropy, continued from the converged state (6 atoms, 486 k-points, 3,888-point k-mesh for the non-self-consistent bands, spin-polarised): 1.8 min on 4 vCPUs (Intel Xeon).", "Together these used 8.3 vCPU-minutes."]}}